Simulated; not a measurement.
{"formula": "VMo3", "space_group": "Fm-3m", "property": "relaxed structure and formation energy", "method": {"name": "r²SCAN", "program": "dft", "known_error": "On alloys and other crystals with few anions or none in our tests, it missed measured formation enthalpies by 0.05 eV per atom and volumes by 1.5% on average. Its competing phases and elements may have used one too. Put on one zero, their energies agreed within 0.13 meV per atom in nine of ten, but about one magnetic run in fifty ended in another state."}, "notes": ["A learned potential took the relaxation's first steps, and DFT finished it. No distortion of lower symmetry was looked for, except any that an order of spins or orbitals brings, so the crystal may be unstable against one.", "The hull is built from a list of measured and predicted phases of these elements, in the same method. Most of those were relaxed by a learned potential and then loosely by DFT, which in a few left the potential's cell as it was.", "In our tests the cohesive energies of 22 transition metals missed by 0.4 eV per atom on average, and a compound carries its elements' errors in proportion.", "The states at the Fermi level are averaged over about 0.1 eV.", "A label such as Mo1 counts that element's sites, in the structure's order.", "The formation energy is relative to bcc V and bcc Mo.", "Our list of phases has no other structure of this formula, so none was compared."], "values": {"formation_energy_eV_per_atom": -0.103, "energy_above_hull_meV_per_atom": 3, "cohesive_energy_eV_per_atom": 5.49, "band_gap_eV": 0.0, "states_at_fermi_level_per_eV_per_atom": 0.5, "unenhanced_sommerfeld_coefficient_mJ_per_K2_per_mol_of_atoms": 1.18, "density_g_per_cm3": 9.38, "volume_Å3_per_atom": 14.99, "magnetic_order": "none", "dimensions_of_bonding": 3, "is_polar": false, "nearest_neighbours_Å": {"Mo–Mo": 2.69, "V–Mo": 2.69}, "neighbours": {"V": "14 Mo (8 at 2.69 and 6 at 3.11 Å)", "Mo1": "8 Mo at 2.69 Å and 6 V at 3.11 Å", "Mo2": "10 Mo (4 at 2.69 and 6 at 3.11 Å) and 4 V at 2.69 Å"}, "lowest_mixture_of_other_formulas": [{"formula": "V2Mo7", "space_group": "P-3m1", "share_of_atoms": 0.75, "formation_energy_eV_per_atom": -0.098, "structure_is_by_analogy": true}, {"formula": "VMo2", "space_group": "I4/mmm", "share_of_atoms": 0.25, "formation_energy_eV_per_atom": -0.131, "structure_is_from": "Alexandria"}], "energy_above_that_mixture_meV_per_atom": 3}, "structure": {"cell": {"a": 6.214}, "sites": [["V", "4a", 0, 0, 0], ["Mo", "4b", 0.5, 0.5, 0.5], ["Mo", "8c", 0.25, 0.25, 0.25]], "relaxed_in": "r²SCAN", "before_relaxation": {"source": "a calculated one from the Open Quantum Materials Database", "space_group": "Fm-3m", "cell": {"a": 6.23}, "sites": [["V", "4a", 0, 0, 0], ["Mo", "4b", 0.5, 0.5, 0.5], ["Mo", "8c", 0.25, 0.25, 0.25]]}}, "notes_on_the_results": {"notes": ["The relaxed crystal is itself among the listed phases, one built by analogy with a form of VW₃.", "No lower state came from starting with parallel or opposed spins."]}, "run_times": {"relaxation_and_ground_state": ["The learned potential PET-OMat, first guess at the structure, which DFT may not use (4 atoms): 12 s on 4 vCPUs (AMD EPYC).", "r²SCAN single point, 7 runs: from 6 s (4 atoms, 6×6×6 k-mesh, spin-polarised) to 15 s (8 atoms, 256 k-points, spin-polarised, light settings) on 4 vCPUs, summing to 55 s.", "r²SCAN relaxation, 2 runs (4 atoms): 9 s (9×9×9 k-mesh, 4 steps) and 16 s (15×15×15 k-mesh, 5 steps) on 4 vCPUs (Intel Xeon).", "r²SCAN single point with band energies (4 atoms, 9×9×9 k-mesh, bands at 132 k-points): 7 s on 4 vCPUs (AMD EPYC).", "Together these used 6.6 vCPU-minutes."]}}